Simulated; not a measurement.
{"formula": "MnPdZn2", "space_group": "Fm-3m", "property": "orbital make-up of the electronic states", "method": {"name": "r²SCAN, with Löwdin's projections of the states", "program": "our DFT code", "known_error": "In our tests on 61 crystals, our DFT code and VASP agreed within 0.05 eV on a centre and 1 point on a share nine times in ten, but another choice of orbitals often changes a share by 10 to 60% of itself, and typically moves a centre by 0.1 eV, or by 0.3 for an early metal's d and 0.7 for a metal's p."}, "notes": ["Our DFT code projects the states on free atoms' orbitals, made orthogonal by Löwdin's method, and our own script averages over energy, so counts and shares are approximate.", "A shell's centre is the mean energy of the middle 80% of its filled states, over all its element's atoms, and its marks are the means around their 10% and 90% points. Its count includes its share of the bonds, so a formally empty shell has one too.", "In our tests against measurement (in arXiv:1505.05245 and arXiv:2007.11150), r²SCAN put the d states of Zn and Cd 1.6 to 3.2 eV too high.", "Energies are from the Fermi level, and states are counted down to −12 eV, or −17 for Zn 3d. A shell may have gaps between its marks, so its centre is a mean and needn't be a level. Weight in a distant band can pull a mark far out, and the centre too.", "Densities of states are of both spins, and are converged to about 5%, except beside narrow peaks and in dips. Those at the Fermi level are averaged over about 0.1 eV, so beside a steep edge they take in its tail.", "The remaining notes are on the crystal's structure and ground state.", "r²SCAN can give a metal moments that are too large, or that the real one lacks, and can choose the wrong order."], "caution": "Some of these results are doubtful; see the notes after them.", "structure": {"cell": {"a": 6.077}, "sites": [["Mn", "4a", 0, 0, 0], ["Pd", "4b", 0.5, 0.5, 0.5], ["Zn", "8c", 0.25, 0.25, 0.25]], "relaxed_in": "r²SCAN", "starting_structure": "a calculated one from the Open Quantum Materials Database"}, "values": {"filled_shells": {"Mn 3d": {"electrons_per_atom": 5.7, "centre_eV": -3.23, "lower_mark_eV": -5.0, "upper_mark_eV": -1.3}, "Pd 4d": {"electrons_per_atom": 9.5, "centre_eV": -3.5, "lower_mark_eV": -5.6, "upper_mark_eV": -2.2}, "Zn 3d": {"electrons_per_atom": 10.0, "centre_eV": -7.57, "lower_mark_eV": -7.9, "upper_mark_eV": -6.9}}, "states_at_the_fermi_level_per_eV_per_atom": 0.32, "mean_states_per_eV_per_atom_in_ranges_from_the_fermi_level": {"−1.5 to 0 eV": 0.4, "−0.3 to 0 eV": 0.35, "0 to 0.3 eV": 0.29, "0 to 1.5 eV": 0.5}, "shares_at_the_fermi_level_percent": {"Mn 3d": 33, "Pd 4d": 12, "Zn 3d": 1, "the rest": 54}, "states_at_the_fermi_level_per_eV_per_atom_of_its_element": {"Mn 3d": 0.42, "Pd 4d": 0.15, "Zn 3d": 0.007}}, "ground_state": {"method": "r²SCAN", "program": "our DFT code", "energy_above_hull_meV_per_atom": 5, "magnetic_order": "ferromagnetic"}, "notes_on_the_results": {"notes": ["Within 1.5 eV of the Fermi level the density of states, per eV and atom and averaged over about 0.1 eV, is highest (1.13) at the upper end of that range. Within 1.5 eV of the Fermi level it is lowest (0.27) at +0.30 eV.", "The rest of the states lies in shells that aren't named, such as most elements' outer s, or in no orbital, as between the atoms. At the Fermi level it is so large that the named shells are a poor description. Most metals' empty p shells aren't projected on, so their neighbours' counts and shares take in part of that weight."]}, "run_times": {"this_property": ["Our DFT code, r²SCAN single point with density of states (4 atoms, 10×10×10 k-mesh, 19×19×19 k-mesh for the density of states, spin-polarised): 41 s on 4 vCPUs (Intel Xeon)."]}}